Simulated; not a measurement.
{"formula": "TiTa3Mn8", "space_group": "P3m1", "property": "magnetic moments under pressure", "method": {"name": "r²SCAN, from cells of slightly less and more volume with the shape and atoms relaxed, at 0 K", "program": "dft", "known_error": "In our tests of r²SCAN on three strongly magnetic metals, the net moment's fall with pressure was within 12% of the measured one in two of them, but three times too small in YFe₂, and in 29 crystals whose d ln m/d ln V was 1 or more, another meta-GGA found no magnetic order in half, and typically differed by a factor of two in the rest."}, "notes": ["r²SCAN can give V, Cr or Mn moments that are too large, or that the real metal lacks, and may then make it far too soft. In one test, on ten metals in which a third or more of the atoms were of those elements and had at least 1 μB, three bulk moduli were 24 to 43% below the measured ones, and the rest within 18%.", "The values leave out spin–orbit coupling.", "The remaining notes are on the crystal's structure and ground state.", "A non-collinear magnetic order, of which none was calculated, may be lower.", "r²SCAN can give a metal moments that are too large, or that the real one lacks, and can choose the wrong order."], "caution": "The crystal's structure or ground state is in some doubt; see the notes after the results.", "structure": {"cell": {"a": 4.969, "c": 7.961}, "sites": [["Ti", "1a", 0, 0, 0], ["Ta", "1a", 0, 0, 0.363], ["Ta", "1b", "1/3", "2/3", 0.5], ["Ta", "1b", "1/3", "2/3", 0.8618], ["Mn", "1c", "2/3", "1/3", 0.4313], ["Mn", "1c", "2/3", "1/3", 0.9321], ["Mn", "3d", 0.4949, 0.5051, 0.1804], ["Mn", "3d", 0.8381, 0.1619, 0.6823]], "relaxed_in": "r²SCAN", "starting_structure": "a guess, made by putting other elements into another crystal's structure, and relaxing or resizing it with learned potentials"}, "values": {"log_moment_slope_with_log_volume": 2.18, "hydrostatic_bulk_modulus_GPa": 109}, "ground_state": {"method": "r²SCAN", "program": "dft", "energy_above_hull_meV_per_atom": 3, "magnetic_order": "antiferromagnetic"}, "notes_on_the_results": {"notes": ["With 2% less and more volume (steps of 0.02 in ln V), and the shape and atoms relaxed, in the same magnetic order, the pressure changes by +2.27 and −2.11 GPa, which is a bulk modulus of 109 GPa. Each 1% of volume changes a by 0.36% and c by 0.29%.", "The integral of the spin density's size, which is 2.05 μB per atom, changes by −4.49% when squeezed and by +4.22% when stretched, so d ln m/d ln V is 2.18.", "The remaining notes are on the crystal's structure and ground state.", "In its magnetic order, a distortion strains the crystal by up to 1.3% and shifts atoms by up to 0.08 Å, which is averaged out in the structure that is given."]}, "run_times": {"this_property": ["r²SCAN relaxation in a fixed cell, 7 runs (24 atoms, 280 k-points, spin-polarised): from 2.1 min (3 steps) to 3.5 min (4 steps) on 16 vCPUs (AMD EPYC), summing to 20 min."]}}